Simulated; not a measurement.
{"step": "Co(cyclo[CCHCHCHCH])(Cp)* → Co(Cp)* + cyclo[CCHCHCHCH]*", "abbreviations": {"Cp": "cyclopentadienyl, C5H5"}, "face": "CoSi(100)", "about": "Part of a network of reactions for the thermal atomic layer deposition of CoSi on itself. The slab was cut from the crystal at rev-vdW-DF2's lattice (a = 4.419 Å), and is 7.5 Å thick, with its lowest 50% of atoms held and Co and Si outermost. In rev-vdW-DF2 it had the lowest surface energy, by only 1 to 3%, of 29 endings of 6 low-index faces that aren't polar, each in its smallest cell, at chemical potentials midway between those of the film's equilibria with its two neighbouring solids. In rev-vdW-DF2's tests of this slab with Cl, CO and an adatom, a finer k-mesh than the energies' moved an energy of adsorption by up to 0.008 eV (0.5%), a wider cell (where the site was the same) by 0.005 eV (0.3%), and more held layers by 0.01 eV (0.7%), where the percentages are of those energies' mean size. The clean slab has no moment in rev-vdW-DF2, but r²SCAN+rVV10 has a magnetic state that is 20 meV an atom lower, which isn't used.", "method": "Plane-wave PAW DFT in our DFT code. rev-vdW-DF2 made the structures and vibrations, from starts that learned potentials proposed, and r²SCAN+rVV10, optB88-vdW and RPBE are single points on those structures. optB88-vdW is close kin to rev-vdW-DF2, so their agreement shows little, and RPBE has no dispersion, so it binds large fragments too weakly. A star marks what is adsorbed. Each fragment is alone in its cell on a clean face, where a film that grows is crowded and rough. Energies are electronic, with no zero-point energy unless they say so. The slab is Co64Si64, with its lowest 64 atoms held, in a cell of 1.56 nm² by 25 Å, with a dipole correction. Its k-mesh is 2×2 shifted for structures and 2×2 shifted for energies, which are extrapolated from a Gaussian smearing of 0.2 eV. Each energy had a search for lower electronic states. rev-vdW-DF2's also tested for a magnet, and the other methods have spin only where it found one. Wavenumbers are with the slab held still, so by the reduced mass the stretch of a bond to one of its atoms is too low, by up to about half where that atom is much the lighter. Reactants and products are each at their lowest found, and apart, from runs that aren't among those timed here. Atoms count as bonded within 1.22 times the sum of their covalent radii plus 0.1 Å, and hollows of different stacking aren't told apart.", "search": "The learned potential PET-MAD began 32 scans, and refined the lowest, which it also tried at 24 other places. Another learned potential climbed from 32 copies of the lowest tops. DFT tried 3 of the lowest paths, and a lower one may exist. Moves between sites and conformers are taken to be faster than the step. One calculator jumped between all these structures, which is the likely cause of any warning on its trajectory's energy.", "known_errors": ["Against 15 barriers of small molecules on Ru, Rh, Ir and NiAl, derived from measurements (three are those of functionals that match molecular beams, one of them RPBE), the mean absolute error was 0.41 eV (46% of the mean size) in rev-vdW-DF2, 0.50 (55%) in r²SCAN+rVV10, 0.35 (39%) in optB88-vdW and 0.16 (18%) in RPBE. On average rev-vdW-DF2 put the 7 from the gas 0.56 eV (77%) too low, the 5 splittings on the surface 0.29 eV (31%) too low and the 3 recombinations 0.28 eV (22%) too high. In rev-vdW-DF2, 29 differences between them of over 0.2 eV (0.87 on average) were 58% off, and 86% had the right sign. So rev-vdW-DF2 missed our pass mark (0.2 eV and 25%, with differences under 50% off and 85% right in sign). RPBE met it. Trends between faces are barely tested. No measured case had a halogen, a precursor or a large ligand, or was on Mo or a silicide.", "In all 26 whole reactions that were checked against tabulated enthalpies (of metal halides, carbonyls and RuO₄), all four methods put the way from the gaseous precursor to the film too far uphill, by a mean 1.6 to 1.9 eV a molecule (47% to 57% of the mean size). Their spread doesn't show this error, and how it's shared among the steps is unknown.", "A random 162 steps were searched again on PET-MAD alone, about three times as hard and from another seed. In rev-vdW-DF2 its top was over 0.1 eV lower (about 14% of a typical barrier) in 24, and that much higher in 11. Only 10 of the lower ones were converged saddles that lead to the products, and those were at most 0.5 eV lower.", "As a test of the program alone, VASP made r²SCAN+rVV10 single points on the same structures for 1099 steps of smaller fragments without spin. Its barriers differed from our DFT code's by a mean 0.004 eV (0.6% of their mean size), and by at most 0.03."], "outcome": "The top is a saddle that was converged on DFT's forces, with a negative curvature along its mode. DFT relaxations from its two sides gave the structures before and after it. Those could stop at 0.05 eV/Å, so either may be a shelf and no true minimum.", "top_above_the_reactants_eV": {"rev-vdW-DF2": 0.86, "r²SCAN+rVV10": 0.98, "optB88-vdW": 0.73, "RPBE": 0.45, "range": "0.53 eV, 70% of their mean size (0.25 eV without RPBE)"}, "reaction_energy_eV": {"rev-vdW-DF2": -0.3, "r²SCAN+rVV10": -0.34, "optB88-vdW": -0.43, "RPBE": -0.71, "range": "0.41 eV, 92% of their mean size (0.13 eV without RPBE)", "signs": "agree"}, "rates": {"about": "By transition-state theory, at kT/h over the highest in free energy of the top and the two sides, with no tunnelling, diffusion or count of equivalent paths. Where two fragments meet, a constant is per site, and is to be multiplied by both coverages. The adsorbate's atoms vibrate harmonically on a rigid slab, with imaginary modes and those under 50 cm⁻¹ raised to that, which understates the entropy of what is loosely bound.", "°C": [200, 300, 400], "forward": {"rev-vdW-DF2_zero_point_change_to_the_top_eV": -0.01, "rev-vdW-DF2_prefactor_over_the_top_at_300_°C_per_s": "1.6e+13", "log10_rate_constant_per_s": {"rev-vdW-DF2": [4.2, 5.8, 6.9], "r²SCAN+rVV10": [2.9, 4.7, 6.0], "optB88-vdW": [5.5, 6.9, 7.9], "RPBE": [8.5, 9.3, 9.9], "range": [5.6, 4.6, 3.9], "range_without_RPBE": [2.6, 2.2, 1.9]}}, "backward": {"rev-vdW-DF2_zero_point_change_to_the_top_eV": -0.05, "rev-vdW-DF2_prefactor_over_the_top_at_300_°C_per_s": "3.5e+12", "log10_rate_constant_per_s": {"rev-vdW-DF2": [0.8, 2.9, 4.3], "r²SCAN+rVV10": [-1.0, 1.4, 3.1], "optB88-vdW": [0.7, 2.8, 4.3], "RPBE": [0.6, 2.7, 4.2], "range": [1.8, 1.5, 1.2], "range_without_RPBE": [1.8, 1.5, 1.2]}}}, "in_rev-vdW-DF2": {"apart": {"Co(cyclo[CCHCHCHCH])(Cp)*": "Co to 2 Co and 2 Si; C to 1 Co (×4); C to 1 Si", "Co(Cp)*": "Co to 3 Co and 2 Si", "cyclo[CCHCHCHCH]*": "C to 1 Co and 1 Si; C to 1 Co (×4)"}, "along_the_path": {"before": {"eV_against_the_top_on_the_structures_mesh": -0.25, "parting_Co1–C12_Å": 2.03, "bonded": "Co to 1 Co and 2 Si; C to 1 Co (×5); H to 1 Co; C to 1 Co and 1 Si"}, "top": {"eV_against_the_top_on_the_structures_mesh": 0.0, "parting_Co1–C12_Å": 2.55, "bonded": "Co to 2 Co and 2 Si; C to 1 Co (×5); C to 1 Co and 1 Si"}, "after": {"eV_against_the_top_on_the_structures_mesh": -0.49, "parting_Co1–C12_Å": 3.33, "bonded": "Co to 3 Co and 2 Si; C to 1 Co and 1 Si; C to 1 Co (×4)"}}, "at_the_top": {"bonds_to_the_slab_Å": {"Co1–Si(s)": [2.27, 2.33], "Co1–Co(s)": [2.71, 2.78], "C6–Co(s)": [2.35], "C12–Si(s)": [1.91], "C12–Co(s)": [2.06], "C13–Co(s)": [2.15], "C15–Co(s)": [2.16], "C17–Co(s)": [2.13], "C19–Co(s)": [2.1]}, "own_bonds_Å": {"Co1–C2": 2.09, "Co1–C4": 2.08, "C2–C4": 1.43, "Co1–C6": 2.09, "C4–C6": 1.44, "Co1–C8": 2.1, "C6–C8": 1.44, "Co1–C10": 2.13, "C2–C10": 1.43, "C8–C10": 1.42, "C12–C13": 1.46, "C13–C15": 1.42, "C15–C17": 1.43, "C12–C19": 1.44, "C17–C19": 1.43}, "bader_charge_e": -0.83, "bader_charges_e": {"Co1": 0.27, "C2": -0.1, "C4": -0.1, "C6": -0.18, "C8": -0.1, "C10": -0.08, "C12": -0.7, "C13": -0.1, "C15": -0.09, "C17": -0.1, "C19": -0.12}, "work_function_eV": {"clean": 4.79, "with_it": 4.03}, "d_band_centre_of_the_bonded_atoms_when_clean_eV": -1.12, "moment_of_the_cell_μB": 0.85, "largest_move_of_a_slab_atom_Å": 0.55, "wavenumbers_cm-1": "48i 70 110 117 119 137 154 169 203 262 303 305 326 336 382 544 553 557 606 774 788 792 795 808 809 821 822 838 867 874 881 894 941 978 985 1016 1022 1037 1040 1096 1098 1158 1216 1270 1301 1314 1327 1373 1381 1389 1392 2844 3080 3117 3125 3129 3129 3138 3139 3150", "structure_Å": "Co1 0.00 0.00 1.42; C2 0.98 -0.34 3.23; H3 1.93 0.10 3.53; C4 0.80 -1.57 2.53; H5 1.59 -2.24 2.19; C6 -0.61 -1.78 2.34; H7 -1.08 -2.73 2.02; C8 -1.29 -0.66 2.94; H9 -2.37 -0.52 2.97; C10 -0.32 0.19 3.52; H11 -0.52 1.12 4.04; C12 -0.47 2.49 1.65; C13 0.37 3.63 2.03; H14 1.45 3.66 1.92; C15 -0.45 4.69 2.46; H16 -0.12 5.69 2.73; C17 -1.81 4.23 2.45; H18 -2.67 4.80 2.79; C19 -1.82 2.88 2.00; H20 -2.70 2.24 1.91; Co(s) -1.59 0.25 -0.84; Si(s) 0.57 -0.78 -0.70; Si(s) 0.05 1.75 -0.02; Co(s) 2.15 0.80 -0.03; Co(s) -1.00 -2.29 0.07; Co(s) -1.04 4.09 0.47"}}, "notes": ["Whatever has over nine atoms other than H is in a wider cell than the rest. Each energy is taken against its own cell's clean slab."], "doubts": ["Some of these results are doubtful; see the notes after them."], "notes_on_the_results": {"doubts": ["Co(cyclo[CCHCHCHCH])(Cp)* has a ring that lies on the slab, and holds its Co by only one carbon, so it's well on the way to splitting.", "The top has a moment, but r²SCAN+rVV10 would make the whole slab a magnet. So that method ran without spin, and its energy includes rev-vdW-DF2's change with spin, of -0.03 eV."]}, "run_times": ["a search for a fragment's poses with the learned potential PET-MAD (148 atoms): 2,023 s on 16 vCPUs (AMD EPYC).", "a search for a step's saddles with the learned potential PET-MAD (148 atoms): 3,445 s on 16 vCPUs (AMD EPYC).", "rev-vdW-DF2 search for a saddle and its ends in our DFT code, with the learned potential PET-MAD choosing the steps, 2 runs (148 atoms): 2,440 to 7,551 s each on 16 vCPUs (AMD EPYC).", "rev-vdW-DF2 relaxation of a slab in our DFT code (128 atoms): 64 s on 16 vCPUs (AMD EPYC).", "rev-vdW-DF2 single point on a slab in our DFT code, with a search for lower electronic states, 4 runs (128 to 148 atoms): 51 to 1,913 s each on 16 vCPUs (AMD EPYC).", "r²SCAN+rVV10 single point on a slab in our DFT code, with a search for lower electronic states, 2 runs (128 to 148 atoms): 196 to 207 s each on 16 vCPUs (AMD EPYC).", "optB88-vdW single point on a slab in our DFT code, with a search for lower electronic states, 2 runs (128 to 148 atoms): 63 to 1,005 s each on 16 vCPUs (AMD EPYC).", "RPBE single point on a slab in our DFT code, with a search for lower electronic states, 2 runs (128 to 148 atoms): 44 to 602 s each on 16 vCPUs (AMD EPYC).", "searches for saddles and their ends with a learned potential, and not DFT (148 atoms): 20 s on one shared H100.", "rev-vdW-DF2 force constants of an adsorbate by finite differences in our DFT code, 4 runs (148 atoms): 2,140 to 3,249 s each on 16 vCPUs (AMD EPYC)."]}